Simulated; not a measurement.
{"formula": "K2PdSe2", "space_group": "Immm", "property": "band gap under pressure", "method": {"name": "r²SCAN+rVV10, from cells of slightly less and more volume with the shape and atoms relaxed, at 0 K", "program": "dft", "known_error": "In our tests of r²SCAN on nine mostly stiff crystals without moments, the gap's dE/d ln V was on average 1.0 eV from the measured one and its dE/dP 7 meV per GPa, though a soft crystal's error per GPa can be many times that."}, "caution": "Some of these results are doubtful; see the notes after them.", "values": {"gap_slope_with_pressure_meV_per_GPa": 18.2, "gap_slope_with_log_volume_eV": -0.6, "least_direct_gap_slope_with_log_volume_eV": -1.08, "hydrostatic_bulk_modulus_GPa": 33.1}, "structure": {"cell": {"a": 3.752, "b": 7.364, "c": 9.572}, "sites": [["K", "4i", 0, 0, 0.3033], ["Pd", "2b", 0, 0.5, 0.5], ["Se", "4g", 0, 0.2227, 0]], "relaxed_in": "r²SCAN+rVV10", "starting_structure": "a calculated one from the Materials Project"}, "ground_state": {"method": "r²SCAN+rVV10", "program": "dft", "energy_above_hull_meV_per_atom": 0, "band_gap_eV": 1.03, "magnetic_order": "none"}, "notes_on_the_results": {"notes": ["With 2% less and more volume (steps of 0.02 in ln V), and the shape and atoms relaxed, the pressure changes by +0.69 and −0.63 GPa, which is a bulk modulus of 33.1 GPa. Each 1% of volume changes a by 0.18%, b by 0.38% and c by 0.45%.", "The r²SCAN+rVV10 gap changes by +12 meV when squeezed and by −12 meV when stretched, so dE/d ln V is −0.60 eV and dE/dP is 18.2 meV per GPa.", "The least direct gap changes by +22 meV when squeezed and by −21 meV when stretched, so its dE/d ln V is −1.08 eV and its dE/dP is 32.7 meV per GPa.", "A slope of under 1 eV in the volume is within the method's error, so even its sign is unsure.", "The remaining notes are on the crystal's structure and ground state.", "Learned potentials relaxed some other structures of this formula and put them higher, and DFT didn't calculate them, so one may still be lower.", "At its size, the gap in r²SCAN+rVV10 is typically 20 to 40% too narrow, by our tests, and can be under half the real one."]}, "run_times": {"this_property": ["r²SCAN+rVV10 relaxation in a fixed cell, 8 runs (5 atoms, 288 k-points): from 7 s (2 steps) to 12 s (3 steps) on 16 vCPUs (AMD EPYC), summing to 71 s.", "r²SCAN+rVV10 single point with band energies, 3 runs (5 atoms, 72 k-points, bands at 61 k-points): 8 to 9 s each on 4 vCPUs (AMD EPYC), summing to 26 s.", "Together these used 21 vCPU-minutes."]}}